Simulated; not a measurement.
{"formula": "SrCuGa2", "space_group": "R-3m", "property": "relaxed structure and formation energy", "method": {"name": "r²SCAN", "program": "dft", "known_error": "On alloys and other crystals with few anions or none in our tests, it missed measured formation enthalpies by 0.05 eV per atom and volumes by 1.5% on average. Its competing phases and elements may have used any of our builds. Put on one zero, their energies agreed within 0.13 meV per atom in nine of ten, but about one magnetic run in fifty ended in another state."}, "notes": ["A learned potential took the relaxation's first steps, and DFT finished it. No distortion of lower symmetry was looked for, except any that an order of spins or orbitals brings, so the crystal may be unstable against one.", "The hull is built from a list of measured and predicted phases of these elements, in the same method. Most of those were relaxed by a learned potential and then loosely by DFT, which in a few left the potential's cell as it was.", "In our tests the cohesive energies of 22 transition metals missed by 0.4 eV per atom on average, and a compound carries its elements' errors in proportion.", "The states at the Fermi level are averaged over about 0.1 eV.", "The formation energy is relative to fcc Sr (ferromagnetic in r²SCAN, unlike the real metal; the moments lower that metal by about 8 meV per Sr atom), fcc Cu and α-Ga."], "structure": {"cell": {"a": 4.195, "c": 17.214}, "sites": [["Sr", "3a", 0, 0, 0], ["Cu", "3b", 0, 0, 0.5], ["Ga", "6c", 0, 0, 0.2045]], "relaxed_in": "r²SCAN", "before_relaxation": {"source": "a calculated one from the Alexandria database", "space_group": "R-3m", "cell": {"a": 4.262, "c": 17.144}, "sites": [["Sr", "3a", 0, 0, 0], ["Cu", "3b", 0, 0, 0.5], ["Ga", "6c", 0, 0, 0.205]]}}, "values": {"formation_energy_eV_per_atom": -0.384, "energy_above_hull_meV_per_atom": 67, "cohesive_energy_eV_per_atom": 3.23, "band_gap_eV": 0.0, "states_at_fermi_level_per_eV_per_atom": 0.49, "unenhanced_sommerfeld_coefficient_mJ_per_K2_per_mol_of_atoms": 1.16, "density_g_per_cm3": 5.52, "volume_Å3_per_atom": 21.86, "magnetic_order": "none", "dimensions_of_bonding": 3, "is_polar": false, "nearest_neighbours_Å": {"Cu–Ga": 2.51, "Sr–Ga": 3.28}, "neighbours": {"Sr": "8 Ga (6 at 3.28 and 2 at 3.52 Å) and 6 Cu at 3.75 Å", "Cu": "6 Ga at 2.51 Å and 6 Sr at 3.75 Å", "Ga": "3 Cu at 2.51 Å, 3 Ga at 2.75 Å and 4 Sr (3 at 3.28 and 1 at 3.52 Å)"}, "lowest_mixture_of_other_formulas": [{"formula": "SrGa2", "space_group": "P6/mmm", "share_of_atoms": 0.75, "formation_energy_eV_per_atom": -0.602, "structure_is_from": "the Materials Project"}, {"formula": "Cu", "share_of_atoms": 0.25}], "energy_above_that_mixture_meV_per_atom": 67}, "notes_on_the_results": {"notes": ["Another structure of this formula, one from Alexandria in space group Cmcm, lies 20 meV per atom below the crystal. That structure has a formation energy of −0.405 eV per atom and 20.8 Å³ per atom, and is listed with 8 atoms in its primitive cell. On its own mesh of k-points, that structure's gap is zero in r²SCAN.", "No moments survive from a start with parallel spins."]}, "run_times": {"relaxation_and_ground_state": ["The learned potential PET-MAD, first guess at the structure, which DFT may not use (4 atoms): 12 s on 4 vCPUs (AMD EPYC).", "r²SCAN single point, 3 runs (4 atoms): from 7 s (392 k-points, light settings) to 9 s (392 k-points, spin-polarised, light settings) on 4 vCPUs (Intel Xeon), summing to 24 s.", "r²SCAN relaxation (4 atoms, 500 k-points, 5 steps): 20 s on 4 vCPUs (Intel Xeon).", "r²SCAN relaxation (4 atoms, 2,560 k-points, 4 steps): 22 s on 16 vCPUs (Intel Xeon).", "r²SCAN single point with band energies (4 atoms, 675 k-points, bands at 264 k-points): 32 s on 4 vCPUs (Intel Xeon).", "Together these used 12 vCPU-minutes."]}}